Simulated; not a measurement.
{"series": "Loss of Me from SiMeₙCl₄₋ₙ as a radical, in the gas", "what_changes": "the number of Me ligands, n", "about": "These values are gathered from the members' own records, and the series may have further members that aren't given here. A pair of members is compared in the methods that have both. The methods disagree on it if two put it in opposite orders, each by more than any stated margin, and it's otherwise too close to tell if one is within that margin. Signs are counted likewise. A percentage is null where the mean size is within the margin. Agreement between methods doesn't show that they're right.", "quantities": [{"quantity": "the reaction's enthalpy at 298 K, in kJ/mol", "methods_and_checks": ["Single points, in Gaussian bases, on PBE0-D3(BJ) structures, with shared vibrational and spin–orbit terms. CCSD(T) is in a triple-zeta basis, with MP2's correction to quadruple zeta. A member may never have been made. The check that follows covers only the members that are marked as within it. On 36 measured main-group bond enthalpies (nearly all to H, halogens or alkyls, and none of them to Ga or In), ωB97M-V is off by a mean of 10 kJ/mol (3.1%), and passes the marks that were set beforehand."], "members": [{"member": "SiMeCl3", "note": "It's within the check.", "ωB97M-V": 400.9, "PBE0-D3(BJ)": 379.8, "r²SCAN-D4": 361.5, "ωB97M(2)": 401.5, "CCSD(T)": 392.8}, {"member": "SiMe2Cl2", "note": "It's within the check.", "ωB97M-V": 398.7, "PBE0-D3(BJ)": 377.0, "r²SCAN-D4": 359.8, "ωB97M(2)": 398.4, "CCSD(T)": 389.7}, {"member": "SiMe3Cl", "note": "It's within the check.", "ωB97M-V": 397.7, "PBE0-D3(BJ)": 375.2, "r²SCAN-D4": 358.8, "ωB97M(2)": 396.3, "CCSD(T)": 387.4}, {"member": "SiMe4", "note": "It's within the check.", "ωB97M-V": 395.7, "PBE0-D3(BJ)": 372.7, "r²SCAN-D4": 356.8, "ωB97M(2)": 393.4, "CCSD(T)": 384.4}], "agreement": {"margin": 4.0, "all methods": {"on_each_member's_sign": {"agree": 4, "disagree": 0}, "on_each_pair's_order": {"agree": 1, "disagree": 0, "too_close_to_tell": 5}}, "PBE0-D3(BJ) against ωB97M-V": {"on_each_member's_sign": {"agree": 4, "disagree": 0}, "on_each_pair's_order": {"agree": 1, "disagree": 0, "too_close_to_tell": 5}, "mean_difference": -22.1, "mean_absolute_difference_as_percent_of_the_mean_size": 5.5, "mean_absolute_difference_in_changes_between_members_as_percent_of_their_mean_size": null}, "r²SCAN-D4 against ωB97M-V": {"on_each_member's_sign": {"agree": 4, "disagree": 0}, "on_each_pair's_order": {"agree": 1, "disagree": 0, "too_close_to_tell": 5}, "mean_difference": -39.0, "mean_absolute_difference_as_percent_of_the_mean_size": 9.8, "mean_absolute_difference_in_changes_between_members_as_percent_of_their_mean_size": null}, "ωB97M(2) against ωB97M-V": {"on_each_member's_sign": {"agree": 4, "disagree": 0}, "on_each_pair's_order": {"agree": 1, "disagree": 0, "too_close_to_tell": 5}, "mean_difference": -0.85, "mean_absolute_difference_as_percent_of_the_mean_size": 0.3, "mean_absolute_difference_in_changes_between_members_as_percent_of_their_mean_size": null}, "CCSD(T) against ωB97M-V": {"on_each_member's_sign": {"agree": 4, "disagree": 0}, "on_each_pair's_order": {"agree": 1, "disagree": 0, "too_close_to_tell": 5}, "mean_difference": -9.67, "mean_absolute_difference_as_percent_of_the_mean_size": 2.4, "mean_absolute_difference_in_changes_between_members_as_percent_of_their_mean_size": null}}}, {"quantity": "the length of the bond that breaks, in Å", "methods_and_checks": ["Relaxed in PBE0-D3(BJ), in the DFT code. On 33 measured gas-phase bond lengths, PBE0-D3(BJ) is off by a mean of 0.009 Å (0.5%), and passes the marks that were set beforehand."], "members": [{"member": "SiMeCl3", "PBE0-D3(BJ)": 1.84}, {"member": "SiMe2Cl2", "PBE0-D3(BJ)": 1.85}, {"member": "SiMe3Cl", "PBE0-D3(BJ)": 1.862}, {"member": "SiMe4", "PBE0-D3(BJ)": 1.876}]}]}